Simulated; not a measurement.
{"formula": "HfInH", "space_group": "P-6m2", "property": "plasma frequency and Fermi velocity", "method": {"name": "r²SCAN", "program": "The DFT code and BoltzTraP2 26.3.1", "known_error": "In our tests on 28 metals, its plasma frequencies missed the measured ones by 13% in the median and were mostly too high, most of all in the magnets Fe and FeSn, at 1.7 and 2.6 times the measured."}, "notes": ["BoltzTraP2 interpolated the bands from 352 irreducible k-points. The sums over the Fermi surface are at 300 K, without spin–orbit coupling. The plasma frequency is Drude's, unscreened. All electrons are taken to have one mean free path λ, which isn't calculated. Correlations that make electrons heavier are left out."], "values": {"plasma_frequency_eV": 5.03, "rms_fermi_velocity_1e5_m_per_s": 7.6, "resistivity_times_mean_free_path_1e-16_ohm_m2": 15.9, "lowest_plasma_frequency_eV": 4.45, "highest_plasma_frequency_eV": 5.29, "resistivity_times_mean_free_path_along_best_axis_1e-16_ohm_m2": 15.2, "resistivity_times_mean_free_path_along_worst_axis_1e-16_ohm_m2": 17.5}, "structure": {"cell": {"a": 3.346, "c": 4.875}, "sites": [["Hf", "1a", 0, 0, 0], ["In", "1d", "1/3", "2/3", 0.5], ["H", "1e", "2/3", "1/3", 0]], "relaxed_in": "r²SCAN", "starting_structure": "a calculated one from the Alexandria database"}, "ground_state": {"method": "r²SCAN", "program": "dft", "energy_above_hull_meV_per_atom": 0, "magnetic_order": "none"}, "notes_on_the_results": {"notes": ["The plasma frequency is 5.29 eV in the ab plane and 4.45 along c, with a root mean square of 5.03. On their own k-mesh, these sums have 0.26 states per eV and atom at the Fermi level.", "The resistivity times λ is 15.2 × 10⁻¹⁶ Ω m² in the ab plane and 17.5 along c, with a harmonic mean of 15.9."]}, "run_times": {"this_property": ["r²SCAN single point with band energies, 3 runs (3 atoms, 1,152 k-points): from 14 s (bands at 144 k-points) to 18 s (bands at 320 k-points) on 4 vCPUs (Intel Xeon), summing to 47 s.", "BoltzTraP2, band interpolation and Boltzmann transport, 2 runs (3 atoms, 3 bands): 8 s (144 irreducible k-points) and 10 s (352 irreducible k-points) on 4 vCPUs (Intel Xeon).", "Together these used 4.3 vCPU-minutes."]}}